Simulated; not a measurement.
{"formula": "NaIn2VF6", "space_group": "R-3m", "property": "refractive index and optical absorption", "method": {"name": "r²SCAN+U by independent particles, moved to HSE06's gap, without excitons, local fields, phonons or spin–orbit coupling", "program": "dft", "known_error": "We have no test on magnets, and in our tests on 54 other crystals with direct gaps over 1.2 eV, it missed the refractive index measured below the gap by 3% on average."}, "notes": ["In a magnet one shift for all transitions is crude, and those within an ion's own shell, which colour many such crystals, are missing.", "Spin–orbit coupling, which is left out, may change the gap and this spectrum.", "The onsets share the error of HSE06's gap. In our tests on 44 magnetic insulators of 3d metals, HSE06 missed the measured gap, mostly an edge of absorption, by 0.7 eV on average, and was usually too wide.", "Coordinates of k are in the reciprocal axes of the conventional cell.", "The remaining notes are on the crystal's structure and ground state.", "In our tests on five chlorides and bromides, the gap in r²SCAN with a U was up to 1.5 eV too narrow. We have tested no fluoride, whose gap may be several eV too narrow.", "r²SCAN+U can choose the wrong magnetic order, or give one to a crystal that really has none."], "caution": "The crystal's structure or ground state is in some doubt; see the notes after the results.", "structure": {"cell": {"a": 5.933, "c": 14.936}, "sites": [["Na", "3a", 0, 0, 0], ["In", "6c", 0, 0, 0.2425], ["V", "3b", 0, 0, 0.5], ["F", "18h", 0.157, 0.843, 0.5735]], "relaxed_in": "r²SCAN+U (U = 1 eV on V)", "starting_structure": "a calculated one from the Alexandria database"}, "values": {"refractive_index_at_long_wavelengths": 1.78, "electronic_permittivity": 3.15, "refractive_index_at_589_nm": 1.82, "refractive_index_at_589_nm_by_polarisation": {"across c": 1.82, "along c": 1.81}, "birefringence_at_long_wavelengths": 0.012, "birefringence_at_589_nm": 0.012, "abbe_number": 27, "onset_of_direct_absorption_at_1_per_μm_eV": 4.34, "onset_above_band_gap_eV": 1.06, "onset_of_direct_absorption_at_10_per_μm_eV": 5.29, "direct_absorption_at_589_nm_per_μm": 0, "efficiency_of_an_ideal_solar_cell_0.5_μm_thick_by_direct_absorption_percent": 0.1}, "ground_state": {"method": "r²SCAN+U", "program": "dft", "energy_above_hull_meV_per_atom": 50, "magnetic_order": "ferromagnetic", "kind_of_order_is_decided_in_this_method": false}, "notes_on_the_results": {"notes": ["Every transition is moved up by 1.57 eV, which makes the least direct gap 3.40 eV, as in HSE06. The band gap in HSE06 is 3.28 eV, and without phonons nothing is absorbed between the two.", "The transition across r²SCAN+U's least direct gap, at the zone-boundary point k = (0, 0.5, 1), is forbidden or nearly so: its Kane energy 2|p|²/m is under 0.01 eV. The first transition at that point whose mean Kane energy is 1 eV or more lies 1.80 eV higher.", "Direct absorption that is under 1 per μm, but can still matter in a thick piece, begins at the least direct gap of 3.40 eV.", "The polarisations' onsets lie close together: their spread, from where one reaches 1 per μm to where all do, is 0.06 eV.", "Up to 10 eV, the mean ε₂, smoothed by 0.1 eV, has peaks of 4.3 at 7.0 eV, 4.4 at 7.5 eV and 4.3 at 8.5 eV.", "The remaining notes are on the crystal's structure and ground state.", "The crystal's relaxation began in space group C2/m with 10 atoms in the primitive cell, and ended within 0.03 Å of the higher symmetry of space group R-3m.", "The magnetic order is undecided, since the lowest states are too close to rank with confidence.", "The gap depends on the order: in r²SCAN+U and on the same k-points, another state, with opposed spins and no net moment, has a gap that is 0.07 eV wider."]}, "run_times": {"this_property": ["HSE06 single point with band energies (10 atoms, 48 k-points, bands at 5 k-points, spin-polarised): 49 s on 16 vCPUs (AMD EPYC).", "r²SCAN+U single point with independent-particle optics (10 atoms, 240 k-points, 120-point k-mesh for the optics, 84 bands, k·p interpolation between the k-points, spin-polarised): 59 s on 16 vCPUs (Intel Xeon).", "r²SCAN+U single point with independent-particle optics (10 atoms, 240 k-points, 1 k-point for the optics, 21 empty bands, spin-polarised): 37 s on 16 vCPUs (Intel Xeon).", "Together these used 39 vCPU-minutes."]}}